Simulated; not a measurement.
{"formula": "MgZrAu6", "space_group": "C2/m", "property": "Mössbauer parameters", "of": {"nucleus": "197Au"}, "method": {"name": "r²SCAN", "program": "dft", "known_error": "Those of linear gold(I) were 11 to 38% too small, and those of square-planar gold(III) up to 1.9 mm/s off, most of all where the measured one is near zero."}, "notes": ["Spin–orbit coupling is left out, which can move the gradients at and beside Au. In our tests it moved some heavy elements' by next to nothing, and Bi's in Bi₂Se₃ by over half.", "Where the asymmetry is near 1, the signs and Vzz's axis say little.", "The line was fitted to shifts from −1.47 to +2.45 mm/s, so one outside that range may be further off."], "values": {"sites": {"Au1": {"isomer_shift_mm_per_s": null, "quadrupole_splitting_mm_per_s": -0.53, "Vzz_1e21_V_per_m2": -4.8, "asymmetry": 0.55, "Vzz_axis": "at 36° to its shortest bond (to Mg)"}, "Au2": {"isomer_shift_mm_per_s": null, "quadrupole_splitting_mm_per_s": 0.33, "Vzz_1e21_V_per_m2": 2.78, "asymmetry": 0.86, "Vzz_axis": "at 30° to its shortest bond (to Au)"}, "Au3": {"isomer_shift_mm_per_s": null, "quadrupole_splitting_mm_per_s": -0.59, "Vzz_1e21_V_per_m2": -5.04, "asymmetry": 0.8, "Vzz_axis": "at 54° to its shortest bond (to Au)"}}}, "structure": {"cell": {"a": 9.161, "b": 4.191, "c": 8.342, "beta": 117.13}, "sites": [["Mg", "2a", 0, 0, 0], ["Zr", "2c", 0, 0, 0.5], ["Au", "4i", 0.2499, 0, 0.3745], ["Au", "4i", 0.2504, 0, 0.8762], ["Au", "4i", 0.4988, 0, 0.2485]], "relaxed_in": "r²SCAN", "starting_structure": "a calculated one from the Alexandria database"}, "ground_state": {"method": "r²SCAN", "program": "dft", "energy_above_hull_meV_per_atom": 32, "magnetic_order": "none"}, "notes_on_the_results": {"notes": ["The parameters are for atoms at rest. Velocities are for the γ ray of 77.3 keV. The splitting has the sign of eQVzz, for the ground level's tabulated quadrupole moment Q of +547 mb (Stone, IAEA, INDC(NDS)-0833, 2021). A site's number counts its element's sites in the structure's order.", "At Au1 the isomer shift comes out as +2.56 mm/s.", "At Au2 the isomer shift comes out as +1.80 mm/s.", "At Au3 the isomer shift comes out as +1.68 mm/s.", "By Löwdin's projections in the DFT code, Au1's d orbitals hold 9.66 electrons, and dxy + dx²−y² − (dxz + dyz)/2 − dz² is 0.00, with z along the axis of Vzz; Au2's d orbitals hold 9.75 electrons, and dxy + dx²−y² − (dxz + dyz)/2 − dz² is +0.03, with z along the axis of Vzz; Au3's d orbitals hold 9.71 electrons, and dxy + dx²−y² − (dxz + dyz)/2 − dz² is −0.02, with z along the axis of Vzz. These counts move charge from anions to cations, so they compare only between sites with like neighbours, and to about 0.03 electron. A positive imbalance makes Vzz more positive, but uneven p orbitals, which aren't counted, often outweigh it.", "The isomer shift is against a source in Pt, from the density at the nucleus by a straight line that is fitted to the measured shifts of 12 sites. It misses those by nearly a fifth of their range, so the shift isn't given as a value."]}, "run_times": {"this_property": ["r²SCAN single point with electric field gradients (8 atoms, 2,880 k-points): 76 s on 16 vCPUs (Intel Xeon).", "r²SCAN single point with electric field gradients on a coarser k-mesh as a check (8 atoms, 1,344 k-points): 68 s on 4 vCPUs (Intel Xeon).", "r²SCAN single point (8 atoms, 576 k-points): 16 s on 16 vCPUs (AMD EPYC).", "Together these used 29 vCPU-minutes."]}}